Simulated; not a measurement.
{"formula": "MnIn2F8", "space_group": "C2/m", "property": "magnetocrystalline anisotropy and orbital moments", "method": {"name": "r²SCAN with spin–orbit coupling, in the projected form, by second variation", "program": "dft", "known_error": "On insulators with first-row d³ or high-spin d⁵ ions in our tests, it missed the measured anisotropy by up to 0.35 meV per magnetic atom. On eight of those in the DFT code, second variation missed by up to 0.13 meV, which was half of that crystal's measured value, and gave the wrong sign for one with a tiny anisotropy. r²SCAN has no unique form for spins that can tilt. On 60 random magnets with small cells, in the DFT code but with older PAW data and coarser k-meshes, the spin–orbit part in its multicollinear form, which we trust less, differed from the projected form's by a median of 21%, and had the other sign for 6. In the projected form, second variation came within 10% of self-consistent runs for 56 of the 58 of those that had both."}, "notes": ["These values belong to the calculated collinear order, which may well not be the real one, and another order would have others.", "The anisotropy is for 0 K, and includes the dipolar energy.", "An element's sites are numbered as they come in the structure.", "The remaining notes are on the crystal's structure and ground state.", "In our tests on five chlorides and bromides, the gap in r²SCAN with a U was up to 1.5 eV too narrow. We have tested no fluoride, whose gap may be several eV too narrow.", "r²SCAN+U can choose the wrong magnetic order, or give one to a crystal that really has none."], "caution": "Some of these results are doubtful; see the notes after them.", "values": {"anisotropy_constant_MJ_per_m3": 0.016, "anisotropy_energy_meV_per_magnetic_atom": 0.015, "easy_axis": "[0.52 0 1]", "hard_axis": "[−0.70 0 1]", "direction_is_clear_of_the_known_error": false}, "structure": {"cell": {"a": 8.867, "b": 6.678, "c": 5.153, "beta": 104.16}, "sites": [["Mn", "2a", 0, 0, 0], ["In", "4i", 0.3201, 0, 0.5631], ["F", "4i", 0.1661, 0, 0.7964], ["F", "4i", 0.4361, 0, 0.252], ["F", "8j", 0.1455, 0.1939, 0.2988]], "relaxed_in": "r²SCAN+U (U = 1.7 eV on Mn)", "starting_structure": "a calculated one from the Alexandria database"}, "ground_state": {"method": "r²SCAN+U", "program": "dft", "energy_above_hull_meV_per_atom": 21, "magnetic_order": "antiferromagnetic"}, "notes_on_the_results": {"notes": ["In the calculated order, spins are opposed in all of the Mn–Mn pairs at 5.15 Å and in all at 5.55 Å. The real crystal's pattern can be another.", "Spin–orbit coupling is added to the collinear state by second variation. In r²SCAN the spin moments within atomic spheres are Mn ±4.14, F1 ±0.03 μB. This calculation leaves out the U, so its moments and gap differ from the ground state's. Without spin–orbit coupling, and on a rough k-mesh, the gap is about 1.5 eV.", "The easiest direction comes out as [0.52 0 1]. Spins along b cost 0.0149 meV per magnetic atom more, and along [−0.70 0 1], the hardest, 0.0333. The barrier between the first two is K = 0.0161 MJ/m³. K is less than semilocal functionals usually miss by in an insulator, so which direction is easier isn't settled.", "In meV per magnetic atom, the energy along b less that along [0.52 0 1] is made of +0.0123 from spin–orbit coupling in second variation and +0.0026 from the dipolar fields between the atoms (without a sample's shape). Half the change in each element's spin–orbit energy is Mn +0.0188, In +0.0014, F −0.0073. That splits what two elements cause together equally between them, and would add up to the first part if second order were exact.", "Orbital moments projected on orthogonalised (Löwdin) atomic orbitals are all under 0.002 μB.", "The dipolar part is summed over the spin density of the run without spin–orbit coupling. It leaves out each atom's field on itself, taking an atom to be all the points that lie nearest to it. With touching spheres as the atoms, it would be −0.0126 meV per magnetic atom, in place of +0.0026.", "In its projected form, r²SCAN sees the spin density only along the direction that is being tested, so a tilt of the spins away from that direction has no exchange field.", "The finest k-mesh has 288 points, with a smearing of 0.05 eV. The directions are compared by their free energies at that smearing. The PAW data and the cutoff, of 627 eV, are the defaults of the DFT code."]}, "run_times": {"this_property": ["r²SCAN single point (22 atoms, 36 k-points, spin-polarised): 31 s on 4 vCPUs (Intel Xeon).", "NumPy and SciPy, dipolar sum over the spin density: 26 s on 4 vCPUs (Intel Xeon).", "r²SCAN single point with force-theorem magnetic anisotropy, continued from the converged state, 2 runs (22 atoms, 36 k-points, spin-polarised): 2.1 min and 7.7 min (288-point k-mesh for the non-self-consistent bands) on 4 vCPUs (Intel Xeon).", "Together these used 43 vCPU-minutes."]}}